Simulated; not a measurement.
{"formula": "Na2Tl7", "space_group": "P-31m", "property": "plasma frequency and Fermi velocity", "method": {"name": "r²SCAN", "program": "The DFT code and BoltzTraP2 26.3.1", "known_error": "In our tests on 28 metals, its plasma frequencies missed the measured ones by 13% in the median and were mostly too high, most of all in the magnets Fe and FeSn, at 1.7 and 2.6 times the measured."}, "notes": ["BoltzTraP2 interpolated the bands from 13718 irreducible k-points. The sums over the Fermi surface are at 300 K, without spin–orbit coupling. The plasma frequency is Drude's, unscreened. All electrons are taken to have one mean free path λ, which isn't calculated. Correlations that make electrons heavier are left out."], "structure": {"cell": {"a": 6.032, "c": 8.197}, "sites": [["Na", "2c", "1/3", "2/3", 0], ["Tl", "1a", 0, 0, 0], ["Tl", "6k", 0.3336, 0, 0.3316]], "relaxed_in": "r²SCAN", "starting_structure": "a calculated one from the Alexandria database"}, "values": {"plasma_frequency_eV": 4.96, "rms_fermi_velocity_1e5_m_per_s": 7.84, "resistivity_times_mean_free_path_1e-16_ohm_m2": 17.2, "lowest_plasma_frequency_eV": 4.22, "highest_plasma_frequency_eV": 5.28, "resistivity_times_mean_free_path_along_best_axis_1e-16_ohm_m2": 16.0, "resistivity_times_mean_free_path_along_worst_axis_1e-16_ohm_m2": 20.1}, "ground_state": {"method": "r²SCAN", "program": "dft", "energy_above_hull_meV_per_atom": 22, "magnetic_order": "none"}, "notes_on_the_results": {"notes": ["The plasma frequency is 5.28 eV in the ab plane and 4.22 along c, with a root mean square of 4.96. On their own k-mesh, these sums have 0.44 states per eV and atom at the Fermi level.", "The resistivity times λ is 16.0 × 10⁻¹⁶ Ω m² in the ab plane and 20.1 along c, with a harmonic mean of 17.2."]}, "run_times": {"this_property": ["r²SCAN single point with band energies (9 atoms, 245 k-points, bands at 40 k-points): 19 s on 4 vCPUs (Intel Xeon).", "r²SCAN single point with band energies, 18 runs (9 atoms, 245 k-points): from 8 s (bands at 110 k-points) to 2.2 min (bands at 2,286 k-points) on 16 vCPUs (Intel Xeon), summing to 13 min.", "BoltzTraP2, band interpolation and Boltzmann transport, 5 runs (9 atoms, 8 bands): from 8 s (40 irreducible k-points) to 30 s (1,720 irreducible k-points) on 4 vCPUs (Intel Xeon), summing to 78 s.", "BoltzTraP2, band interpolation and Boltzmann transport, 2 runs (9 atoms, 8 bands): 1.8 min (4,928 irreducible k-points) and 15 min (13,718 irreducible k-points) on 32 vCPUs (Intel Xeon).", "Together these used 12 vCPU-hours."]}}